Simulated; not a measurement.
{"formula": "CaSeO4", "space_group": "Cmcm", "property": "relaxed structure and formation energy", "method": {"name": "r²SCAN", "program": "dft", "known_error": "On oxides and halides in our tests, it missed measured formation enthalpies by 0.07 eV per atom and volumes by 1% on average. Its competing phases and elements may have used any of our builds. Put on one zero, their energies agreed within 0.13 meV per atom in nine of ten, but about one magnetic run in fifty ended in another state."}, "notes": ["A learned potential took the relaxation's first steps, and DFT finished it. No distortion of lower symmetry was looked for, except any that an order of spins or orbitals brings, so the crystal may be unstable against one.", "The hull is built from a list of measured and predicted phases of these elements, in the same method. Most of those were relaxed by a learned potential and then loosely by DFT, which in a few left the potential's cell as it was.", "A label such as O1 counts that element's sites, in the structure's order.", "The formation energy is relative to fcc Ca, trigonal Se and O₂ molecules.", "The gap in r²SCAN is typically 20 to 30% too narrow, by our tests."], "structure": {"cell": {"a": 7.233, "b": 6.424, "c": 7.197}, "sites": [["Ca", "4c", 0, 0.1376, 0.25], ["Se", "4c", 0, 0.6446, 0.25], ["O", "8f", 0, 0.1971, 0.5706], ["O", "8g", 0.1817, 0.491, 0.25]], "relaxed_in": "r²SCAN", "before_relaxation": {"source": "a calculated one from the Open Quantum Materials Database", "space_group": "Cmcm", "cell": {"a": 7.195, "b": 6.448, "c": 7.205}, "sites": [["Ca", "4c", 0, 0.1401, 0.25], ["Se", "4c", 0, 0.646, 0.25], ["O", "8f", 0, 0.1931, 0.569], ["O", "8g", 0.1847, 0.4899, 0.25]]}}, "values": {"formation_energy_eV_per_atom": -1.811, "energy_above_hull_meV_per_atom": 0, "cohesive_energy_eV_per_atom": 4.47, "band_gap_eV": 4.61, "gap_is_direct": false, "least_direct_gap_eV": 5.06, "density_g_per_cm3": 3.64, "volume_Å3_per_atom": 13.93, "magnetic_order": "none", "dimensions_of_bonding": 3, "is_polar": false, "nearest_neighbours_Å": {"Se–O": 1.64, "Ca–O": 2.34}, "neighbours": {"Ca": "8 O at 2.34 to 2.62 Å [distorted CaO₈ triangular dodecahedron]", "Se": "4 O at 1.64 Å [SeO₄ tetrahedron, angles 104 to 112°]", "O1": "1 Se at 1.64 Å and 2 Ca at 2.34 and 2.51 Å", "O2": "1 Se at 1.64 Å and 2 Ca at 2.49 and 2.62 Å"}, "lowest_mixture_of_other_formulas": [{"formula": "CaSeO3", "space_group": "P2_1/c", "share_of_atoms": 0.833, "formation_energy_eV_per_atom": -2.038, "structure_is_from": "the Materials Project"}, {"formula": "O2", "space_group": "C2/m", "share_of_atoms": 0.167, "formation_energy_eV_per_atom": -0.028, "structure_is_from": "the Materials Project"}], "energy_above_that_mixture_meV_per_atom": -108}, "measured": ["Measured on CaSeO4 (tetragonal, I41/a): density 3.93 g/cm³.", "Measured on CaSeO4 (phase not stated): formation enthalpy -1112.1 kJ/mol, or -1.9211 eV/atom (powder, 298 K, solution calorimetry).", "Measured on CaSeO4 (phase not stated): formation enthalpy -265.25 kcal/mol (298 K)."], "notes_on_the_results": {"notes": ["Through its 8 O, Ca shares edges with 2 Ca and 2 Se, and corners with 4 Ca and 4 Se. Through its 4 O, Se shares edges with 2 Ca, and corners with 4 Ca.", "Another structure of this formula, one from the Materials Project in space group Cmce, lies 4 meV per atom below the crystal, which counts as a tie, and has nearly the same volume.", "The relaxed crystal is itself among the listed phases, one built by analogy with a form of CaSO₄.", "No moments survive from a start with parallel spins.", "The band gap is indirect, from the zone-boundary point k = (1, 0, 0) to Γ. The least direct gap lies at Γ. Here k is in the reciprocal axes of the conventional cell."]}, "run_times": {"relaxation_and_ground_state": ["The learned potential PET-MAD, first guess at the structure, which DFT may not use (12 atoms): 15 s on 4 vCPUs (AMD EPYC).", "r²SCAN single point, 2 runs (12 atoms): 12 s (72 k-points, spin-polarised) and 13 s (216 k-points) on 4 vCPUs (AMD EPYC).", "r²SCAN relaxation (12 atoms, 72 k-points, 6 steps): 14 s on 4 vCPUs (AMD EPYC).", "r²SCAN single point with band energies, 2 runs (12 atoms, 72 k-points): 9 s (bands at 15 k-points) and 17 s (bands at 86 k-points) on 4 vCPUs (AMD EPYC).", "Together these used 5.3 vCPU-minutes."]}}